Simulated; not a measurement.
{"material": "amorphous SiO₂/largely crystalline HfO₂ with an oxide layer of 50% Be and 50% V", "family": "dipole layers between amorphous silica and largely crystalline hafnia", "design": {"dopant": "V", "codopant": "Be", "share": 50}, "added_cations_1e14_per_cm2": {"Be": 3.63, "V": 3.63}, "method": "Learned potentials made this structure. NEP89 quenched the two films, and PET-MAD relaxed them, and then, with every mass set to 25 u, melted the middle of the stack at 5000 K, held it at 3200 K for 4.5 ps, cooled it to 1400 K in 9 ps and then to 100 K, and relaxed it. r²SCAN at 500 eV (PAW, Γ point, dipole correction) then relaxed it for up to 12 steps, towards 0.12 eV/Å. Atoms tagged 0 stayed where the potentials put them, and those tagged 2 moved as one body. The undoped stacks' and crystalline oxides' values were calculated beforehand in the DFT code, with the same PAW files. A threshold shift is the vacuum step of a blank, which is the same stack with a layer of HfO₂, less this stack's.", "check_against_measurements": "This method missed its check: for six elements, differences between mean shifts were 0.32 V off, where 0.25 was allowed and predicting no change gives 0.44. That supports a large change's direction, and not its size. The other quantities are unchecked. No measured shift was compared for Be. No measured shift was compared for V.", "limits": "There is no silicon channel, gate metal or fixed charge, and the layer was put at the interface by hand. The potentials have no explicit long-range electrostatics. PET-MAD's energies favour large dipoles more than r²SCAN's do, so it probably exaggerates differences between layers. The slab's free faces can set its gap. The melt's height is fixed by an assumed volume for each oxide, which the added thickness mostly repeats.", "note": "This is one small glass. Its step scatters from glass to glass by 0.6 to 1.2 V, depending on the layer, so only the mean of many is a prediction. A state's shares are as the DFT code divides it among the atoms, and another division would give other shares.", "zero_of_the_shifts": "The blank only adds HfO₂ to HfO₂, which should shift nothing, yet its vacuum step lies 0.26 ± 0.05 V from that of the stack with no layer, for an unknown cause. So the zero of these shifts is unsure by about that much, and those from the blank were mostly more negative than the measured ones.", "threshold_shift_of_all_cells_V": {"mean": 0.004, "standard_error": 0.084, "cells": 123, "mean_from_the_stack_with_no_layer": 0.261}, "r2SCAN": {"vacuum_step_hafnia_less_silica_eV": -1.626, "slab_gap_eV": 2.338, "highest_filled_state_shares": {"O": 0.95, "Si": 0.0, "Hf": 0.05, "Be": 0.0, "V": 0.0}, "lowest_empty_state_shares": {"O": 0.28, "Si": 0.01, "Hf": 0.02, "Be": 0.0, "V": 0.69}, "threshold_shift_V": -0.269, "largest_force_left_eV_per_angstrom": 0.117, "dopants": {"Be": {"effective_coordination_number": 3.29, "oxygen_bond_angstrom": 1.587, "share_of_its_oxygens_on_Si": 0.21, "share_of_its_oxygens_on_Hf": 0.86}, "V": {"effective_coordination_number": 4.16, "oxygen_bond_angstrom": 1.731, "share_of_its_oxygens_on_Si": 0.2, "share_of_its_oxygens_on_Hf": 0.67}}, "Si_O_Si_bridges": 45, "oxygens_on_one_Si": 6, "O_O_bonds": 0}, "structure_from_the_learned_potentials": {"cell_angstrom": [10.5, 10.5, 29.0], "elements": "O O O O Si Si O Si Si Si Si O O Si O O O O Si O O O Si O O O Si Si O Si Si Si Si O O O O Si O O O Si O Si O O O O Si O O O O O O Si Si O Si O O O O O Si O O O O Si O O Hf O O O O O O O O O O O O O O Hf O Hf O Hf O O Hf O O O O O Hf Hf O Hf O O O O O Hf O Hf Hf Hf O Hf O Hf O Hf O O O O O O Hf Hf Hf O Hf O O O Hf Hf Hf O O O O Hf Hf O O O O O O Be O Be V O V Be O O O V O Be O O O V", "tags": "1110011010111111010010010010010001010111011110111000001101001110101001011121111211222112221122121211212122222221122212121212111222121121211211121111111111111111111111", "positions_angstrom": [[1.42, 2.869, 10.164], [0.357, 6.63, 13.292], [1.253, 4.328, 13.76], [1.158, 9.436, 7.382], [10.282, 9.322, 8.189], [6.926, 6.134, 12.432], [2.188, 2.217, 12.552], [3.871, 9.848, 6.697], [10.227, 3.799, 14.034], [7.702, 5.45, 6.648], [3.828, 0.216, 9.571], [4.193, 6.852, 10.954], [1.481, 5.303, 11.28], [9.637, 7.657, 13.296], [3.194, 6.045, 20.024], [4.089, 0.418, 14.851], [6.388, 6.367, 6.449], [0.21, 0.853, 11.507], [8.786, 3.986, 9.041], [4.925, 8.612, 6.527], [10.222, 4.639, 9.373], [4.45, 1.598, 9.018], [5.206, 7.167, 7.21], [8.343, 10.376, 11.263], [5.641, 7.363, 8.775], [8.546, 9.056, 5.609], [4.172, 7.181, 12.543], [4.771, 2.083, 7.505], [7.656, 3.997, 5.914], [1.224, 4.458, 9.928], [1.164, 9.407, 5.771], [3.706, 4.853, 8.105], [9.131, 0.048, 6.012], [4.854, 4.934, 9.28], [3.899, 6.18, 7.169], [8.065, 3.522, 10.415], [9.299, 10.493, 7.641], [7.984, 3.446, 12.039], [8.519, 0.025, 13.955], [5.606, 6.729, 13.164], [9.624, 7.906, 7.728], [9.908, 9.977, 11.2], [2.96, 6.352, 13.221], [7.689, 0.397, 12.669], [4.896, 9.976, 10.545], [0.422, 7.996, 5.362], [2.502, 0.509, 10.436], [6.732, 6.248, 10.823], [5.371, 6.323, 9.966], [3.931, 3.467, 7.273], [6.352, 2.299, 7.373], [4.395, 0.877, 6.462], [0.125, 0.099, 5.305], [2.744, 9.601, 5.512], [7.452, 1.997, 12.503], [1.587, 1.624, 11.17], [9.46, 7.758, 6.092], [10.142, 8.827, 12.304], [7.792, 2.586, 6.719], [8.871, 6.288, 5.872], [6.987, 4.54, 12.717], [6.298, 10.053, 12.867], [8.255, 6.952, 12.836], [8.246, 1.367, 5.729], [4.852, 10.042, 12.162], [8.867, 2.793, 7.93], [9.443, 3.887, 12.613], [2.251, 5.004, 8.804], [7.91, 5.144, 8.254], [1.544, 5.643, 12.857], [3.472, 9.816, 8.284], [10.4, 9.398, 9.778], [1.822, 2.506, 18.311], [0.513, 9.473, 20.254], [1.475, 9.463, 23.692], [3.19, 9.451, 19.931], [8.4, 6.072, 19.963], [6.565, 7.562, 18.463], [9.223, 8.249, 17.877], [6.717, 5.965, 23.695], [0.384, 2.583, 19.73], [10.143, 10.236, 16.006], [1.789, 7.713, 21.875], [9.532, 9.468, 23.643], [9.529, 5.972, 23.65], [7.429, 9.548, 16.209], [0.514, 4.225, 17.848], [5.57, 0.715, 23.264], [4.319, 4.222, 21.682], [8.161, 5.969, 22.173], [6.143, 0.528, 17.959], [4.736, 7.628, 19.573], [4.319, 0.716, 21.677], [7.045, 4.217, 21.879], [0.244, 8.232, 16.499], [7.044, 0.717, 21.879], [4.132, 9.718, 17.461], [4.275, 5.975, 23.64], [3.021, 4.252, 18.137], [2.134, 8.595, 15.773], [5.573, 4.217, 23.267], [4.547, 0.57, 19.446], [7.043, 7.717, 21.882], [4.505, 4.118, 19.541], [1.792, 0.715, 21.875], [9.572, 0.717, 21.689], [9.531, 2.467, 23.644], [6.718, 9.467, 23.695], [1.79, 4.219, 21.87], [2.907, 9.465, 22.159], [4.276, 9.468, 23.632], [10.045, 0.703, 19.676], [5.629, 10.339, 16.037], [0.327, 0.715, 23.27], [9.571, 4.219, 21.69], [5.569, 7.716, 23.268], [0.754, 6.294, 16.578], [0.327, 4.216, 23.271], [10.125, 2.179, 14.306], [0.325, 7.714, 23.273], [1.244, 2.064, 16.381], [1.474, 5.962, 23.693], [8.514, 9.422, 20.075], [1.474, 2.469, 23.686], [1.298, 8.098, 18.386], [3.166, 2.368, 19.968], [7.327, 2.354, 18.397], [2.91, 5.967, 22.162], [8.159, 9.467, 22.171], [4.277, 2.468, 23.631], [9.622, 4.267, 19.505], [6.718, 2.466, 23.691], [8.667, 0.782, 18.194], [3.85, 1.776, 17.454], [8.162, 2.466, 22.17], [10.036, 7.814, 19.695], [2.908, 2.468, 22.157], [5.697, 2.421, 19.646], [8.4, 2.492, 20.091], [9.572, 7.714, 21.689], [4.905, 8.39, 15.467], [1.882, 5.951, 18.348], [7.45, 9.397, 18.374], [4.319, 7.715, 21.679], [3.71, 7.065, 17.733], [5.505, 3.838, 17.434], [9.454, 8.164, 14.843], [6.088, 1.89, 15.816], [8.267, 4.045, 18.065], [1.737, 9.54, 19.23], [0.423, 5.952, 19.719], [0.014, 4.919, 16.493], [3.628, 8.359, 16.531], [3.989, 8.79, 12.723], [0.496, 1.07, 15.273], [7.065, 6.279, 19.197], [5.736, 9.465, 19.811], [5.712, 5.73, 19.726], [9.667, 4.51, 15.334], [3.271, 1.552, 13.855], [1.748, 0.523, 14.28], [8.687, 9.66, 15.188], [4.28, 1.033, 12.502], [1.354, 0.496, 18.571], [3.756, 2.992, 14.834], [4.738, 2.761, 16.358]]}, "structure_after_r2SCAN": {"cell_angstrom": [10.5, 10.5, 29.0], "elements": "O O O O Si Si O Si Si Si Si O O Si O O O O Si O O O Si O O O Si Si O Si Si Si Si O O O O Si O O O Si O Si O O O O Si O O O O O O Si Si O Si O O O O O Si O O O O Si O O Hf O O O O O O O O O O O O O O Hf O Hf O Hf O O Hf O O O O O Hf Hf O Hf O O O O O Hf O Hf Hf Hf O Hf O Hf O Hf O O O O O O Hf Hf Hf O Hf O O O Hf Hf Hf O O O O Hf Hf O O O O O O Be O Be V O V Be O O O V O Be O O O V", "tags": "1110011010111111010010010010010001010111011110111000001101001110101001011121111211222112221122121211212122222221122212121212111222121121211211121111111111111111111111", "positions_angstrom": [[1.465, 2.852, 10.227], [0.296, 6.514, 13.296], [1.334, 4.273, 13.735], [1.158, 9.436, 7.382], [10.282, 9.322, 8.189], [6.932, 6.107, 12.422], [2.355, 2.173, 12.591], [3.871, 9.848, 6.697], [10.364, 3.616, 14.027], [7.702, 5.45, 6.648], [3.872, 0.196, 9.561], [4.19, 6.832, 10.943], [1.478, 5.297, 11.27], [9.637, 7.61, 13.289], [3.255, 5.883, 20.073], [4.595, 0.535, 14.794], [6.388, 6.367, 6.449], [0.351, 0.791, 11.594], [8.786, 3.986, 9.041], [4.925, 8.612, 6.527], [10.239, 4.598, 9.371], [4.45, 1.598, 9.018], [5.206, 7.167, 7.21], [8.473, 10.405, 11.283], [5.641, 7.363, 8.775], [8.546, 9.056, 5.609], [4.174, 7.162, 12.529], [4.771, 2.083, 7.505], [7.656, 3.997, 5.914], [1.239, 4.431, 9.931], [1.164, 9.407, 5.771], [3.706, 4.853, 8.105], [9.131, 0.048, 6.012], [4.858, 4.925, 9.272], [3.899, 6.18, 7.169], [8.098, 3.511, 10.432], [9.299, 10.493, 7.641], [8.039, 3.388, 12.055], [8.511, 0.003, 14.015], [5.587, 6.645, 13.156], [9.624, 7.906, 7.728], [10.014, 9.954, 11.225], [2.928, 6.382, 13.203], [7.752, 0.355, 12.675], [4.95, 9.904, 10.475], [0.422, 7.996, 5.362], [2.579, 0.487, 10.466], [6.724, 6.214, 10.818], [5.37, 6.314, 9.957], [3.931, 3.467, 7.273], [6.352, 2.299, 7.373], [4.395, 0.877, 6.462], [0.125, 0.099, 5.305], [2.744, 9.601, 5.512], [7.465, 1.952, 12.518], [1.691, 1.601, 11.217], [9.46, 7.758, 6.092], [10.199, 8.781, 12.326], [7.792, 2.586, 6.719], [8.871, 6.288, 5.872], [7.093, 4.527, 12.723], [6.422, 9.913, 12.722], [8.227, 6.983, 12.818], [8.246, 1.367, 5.729], [4.958, 9.98, 12.092], [8.867, 2.793, 7.93], [9.519, 3.708, 12.646], [2.251, 5.004, 8.804], [7.91, 5.144, 8.254], [1.544, 5.612, 12.847], [3.472, 9.816, 8.284], [10.454, 9.399, 9.778], [1.905, 2.324, 18.381], [0.599, 9.278, 20.302], [1.563, 9.236, 23.745], [3.252, 9.242, 19.979], [8.466, 5.848, 20.012], [6.644, 7.322, 18.502], [9.305, 8.036, 17.907], [6.805, 5.738, 23.748], [0.482, 2.398, 19.799], [10.359, 10.112, 15.951], [1.877, 7.486, 21.928], [9.62, 9.241, 23.695], [9.617, 5.745, 23.702], [7.548, 9.443, 16.274], [0.551, 4.043, 17.901], [5.658, 0.488, 23.316], [4.407, 3.995, 21.735], [8.249, 5.742, 22.226], [6.218, 0.245, 18.12], [4.81, 7.394, 19.641], [4.407, 0.488, 21.73], [7.133, 3.99, 21.932], [0.293, 8.038, 16.505], [7.132, 0.49, 21.932], [4.117, 9.64, 17.495], [4.363, 5.748, 23.693], [3.033, 4.076, 18.286], [2.2, 8.386, 15.802], [5.661, 3.99, 23.32], [4.627, 0.331, 19.53], [7.131, 7.49, 21.934], [4.586, 3.909, 19.586], [1.88, 0.488, 21.928], [9.66, 0.49, 21.742], [9.619, 2.24, 23.697], [6.806, 9.24, 23.748], [1.878, 3.992, 21.922], [2.995, 9.238, 22.212], [4.364, 9.241, 23.685], [10.135, 0.522, 19.736], [5.742, 10.239, 16.161], [0.415, 0.488, 23.323], [9.659, 3.992, 21.743], [5.657, 7.489, 23.32], [0.77, 6.102, 16.597], [0.415, 3.989, 23.324], [10.448, 1.976, 14.227], [0.413, 7.487, 23.326], [1.363, 1.971, 16.428], [1.562, 5.735, 23.746], [8.594, 9.182, 20.127], [1.562, 2.242, 23.739], [1.36, 7.924, 18.406], [3.28, 2.12, 20.015], [7.437, 2.084, 18.366], [2.998, 5.74, 22.215], [8.247, 9.24, 22.224], [4.365, 2.24, 23.684], [9.669, 4.053, 19.545], [6.806, 2.239, 23.744], [8.788, 0.54, 18.236], [3.976, 1.708, 17.407], [8.25, 2.239, 22.222], [10.128, 7.624, 19.747], [2.996, 2.241, 22.21], [5.799, 2.264, 19.581], [8.51, 2.242, 20.127], [9.66, 7.487, 21.742], [4.982, 8.317, 15.553], [1.934, 5.777, 18.393], [7.541, 9.134, 18.435], [4.407, 7.488, 21.732], [3.786, 6.925, 17.777], [5.383, 3.934, 17.389], [9.482, 8.092, 14.849], [6.425, 1.848, 16.248], [8.304, 3.827, 18.113], [1.808, 9.353, 19.264], [0.494, 5.759, 19.77], [0.066, 4.698, 16.538], [3.688, 8.237, 16.596], [4.054, 8.777, 12.704], [0.78, 0.923, 15.277], [7.134, 6.044, 19.244], [5.798, 9.207, 19.917], [5.79, 5.518, 19.815], [9.774, 4.212, 15.368], [3.536, 1.551, 13.816], [2.176, 0.445, 14.407], [8.756, 9.592, 15.202], [4.448, 1.0, 12.412], [1.446, 0.315, 18.614], [4.01, 2.982, 14.786], [4.912, 2.702, 16.375]]}, "run_times": ["melt and quench of 2 cells with the learned potential PET-MAD, 64 runs (166 atoms): 1,975 to 5,824 s each on 4 vCPUs (AMD EPYC, Intel Xeon).", "r²SCAN relaxation, 127 runs (166 atoms): 112 to 1,187 s each on 16 vCPUs (AMD EPYC, Intel Xeon).", "HSE06 single point, 4 runs (166 atoms): 580 to 856 s each on 16 vCPUs (AMD EPYC, Intel Xeon)."]}